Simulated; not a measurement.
{"formula": "FeOCl", "space_group": "Pmmn", "property": "effective masses", "method": {"name": "r²SCAN+U+rVV10 without spin–orbit coupling or phonons, as the bare bands' conductivity masses, averaged over each edge's carriers at 300 K", "program": "The DFT code and BoltzTraP2 26.3.1", "known_error": "We have no test on magnets, whose masses depend strongly on the functional and the U."}, "notes": ["The layers lie in the ab plane.", "A carrier's mass is the harmonic mean over directions.", "The distance to the next band is the least at one k-point, among the states within 0.1 eV of the edge.", "The moments are held in their order, which a real crystal may have lost at 300 K. Another order, even of nearly the same energy, can halve or double a heavy mass.", "Values are capped at 50 mₑ. A heavier mass is only rough, and the interpolation's noise can make it far too light.", "These masses can depend strongly on the U, and with the same U two codes differed by a quarter in one of our tests. Real carriers in such a crystal may hop as small polarons, which are left out.", "The remaining notes are on the crystal's structure and ground state.", "In our tests on oxides, the gap in r²SCAN with a U missed measured ones by 0.5 eV on average, and was about as often too wide as too narrow.", "r²SCAN+U+rVV10 can choose the wrong magnetic order, or give one to a crystal that really has none."], "caution": "The crystal's structure or ground state is in some doubt; see the notes after the results.", "structure": {"origin_choice": 2, "cell": {"a": 3.297, "b": 3.779, "c": 7.9}, "sites": [["Fe", "2a", 0.25, 0.25, 0.1155], ["O", "2b", 0.25, 0.75, 0.048], ["Cl", "2b", 0.25, 0.75, 0.668]], "relaxed_in": "r²SCAN+U+rVV10 (U = 2.5 eV on Fe)", "starting_structure": "a measured one from the Crystallography Open Database"}, "values": {"electron_mass_mₑ": 2.9, "electron_masses_by_direction_mₑ": {"along a": 0.97, "along b": "over 50", "along c": "over 50"}, "electron_mass_within_layers_mₑ": 1.9, "electron_density_of_states_mass_mₑ": 7.8, "effective_density_of_conduction_states_at_300_K_per_cm3": 5.5e+20, "distance_to_the_next_conduction_band_of_its_spin_eV": 0.1, "hole_mass_mₑ": 1.2, "hole_masses_by_direction_mₑ": {"along a": 0.47, "along c": 4.7, "along b": 14}, "hole_mass_within_layers_mₑ": 0.91, "hole_density_of_states_mass_mₑ": 2.5, "effective_density_of_valence_states_at_300_K_per_cm3": 9.9e+19, "distance_to_the_next_valence_band_of_its_spin_eV": 0.06}, "ground_state": {"method": "r²SCAN+U+rVV10", "program": "dft", "energy_above_hull_meV_per_atom": 1, "magnetic_order": "antiferromagnetic"}, "notes_on_the_results": {"notes": ["Electrons: 0.97 mₑ along a, 120 along b and 4400 along c, with a harmonic mean of 2.88. Within the layers the mass runs from 0.97 mₑ along a to 120 along b, with a harmonic mean of 1.92, or 1.90 with the heavier counted as 50. Their density-of-states mass, with all bands and valleys, is 7.79 mₑ. At the edge's own wavevector, the next band of its spin lies 0.13 eV higher. Among the states within 0.1 eV of the edge, that vertical distance falls to about 0.10 eV.", "The magnetic cell is twice as large as the crystal's primitive cell. That folds the bands, so the next band can be the same one, brought from another wavevector.", "The remaining notes are on the crystal's structure and ground state.", "In its magnetic order, a distortion strains the crystal by up to 0.3%, which is averaged out in the structure that is given."]}, "run_times": {"this_property": ["r²SCAN+U+rVV10 single point with band energies, 5 runs (12 atoms, 192 k-points, spin-polarised): from 15 s (bands at 80 k-points) to 31 s (bands at 290 k-points) on 16 vCPUs, summing to 1.9 min.", "BoltzTraP2, band interpolation and Boltzmann transport (12 atoms, 14 bands, 591 irreducible k-points): 9 s on 4 vCPUs (AMD EPYC).", "Together these used 31 vCPU-minutes."]}}